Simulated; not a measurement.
{"formula": "Fe2As3Te", "space_group": "Pm", "property": "magnetic ground state among collinear orders", "method": {"name": "r²SCAN", "program": "dft", "known_error": "On metals of V to Ni other than oxides and halides in our tests, it told rightly whether a magnet has a net moment or is an antiferromagnet in 82 of 96, made strong magnets' net moments 14% too large on average, and gave moments to 13 of 22 that have no magnetic order. Its competing phases and elements may have used any of our builds. Put on one zero, their energies agreed within 0.13 meV per atom in nine of ten, but about one magnetic run in fifty ended in another state."}, "notes": ["The moments are spins alone, and a site's is that within a sphere whose radius is about 0.4 of its atom's shortest bond.", "A label such as Fe1 counts that element's sites, in the structure's order.", "The values with spin–orbit coupling rest on a further run, with no atom moved and the spins started along c. All the others leave it out.", "The polarisation is averaged over about 0.1 eV.", "Moments that are too large can reverse the polarisation's sign, as they do in iron.", "In our tests r²SCAN made most magnetic metals' net moments too large, a few by over half. A weak moment can be several times too large, and even a large one may not be real."], "caution": "Some of these results are doubtful; see the notes after them.", "structure": {"cell": {"a": 5.226, "b": 3.201, "c": 6.077, "beta": 90.53}, "sites": [["Fe", "1a", 0, 0, 0], ["Fe", "1b", 0.4832, 0.5, 0.5137], ["As", "1a", 0.1732, 0, 0.3742], ["As", "1a", 0.8028, 0, 0.6398], ["As", "1b", 0.2836, 0.5, 0.8532], ["Te", "1b", 0.67, 0.5, 0.14]], "relaxed_in": "r²SCAN", "starting_structure": "a calculated one from the Open Quantum Materials Database"}, "values": {"magnetic_order": "ferrimagnetic", "kind_of_order_is_decided_in_this_method": true, "net_moment_μB_per_formula_unit": 0.05, "magnetisation_T": 0.006, "site_moments_μB": {"Fe1": 1.2, "Fe2": -1.2}, "spin_polarisation_at_fermi_level_percent": 14, "with_spin_orbit": {"sizes_of_spin_moments_μB": {"Fe": 1.22}, "net_spin_moment_μB_per_formula_unit": 0.06}, "without_it_on_the_same_k_points": {"sizes_of_spin_moments_μB": {"Fe": 1.23}, "net_spin_moment_μB_per_formula_unit": 0.06}, "list_of_orders": [{"order": "the ground state's order (spins opposed in none of the Fe1–Fe1 pairs at 3.17 Å, all of the Fe1–Fe2 pairs at 4.22 Å and all at 4.30 Å)", "energy_meV_per_magnetic_atom": -32}, {"order": "spins opposed in none of the Fe1–Fe1 pairs at 3.17 Å, all of the Fe1–Fe2 pairs at 4.22 Å and half at 4.30 Å", "energy_meV_per_magnetic_atom": -18.6}, {"order": "spins opposed in none of the Fe1–Fe1 pairs at 3.17 Å, none of the Fe1–Fe2 pairs at 4.22 Å and half at 4.30 Å", "energy_meV_per_magnetic_atom": -17.8}, {"order": "parallel spins (0.8 μB on Fe)", "energy_meV_per_magnetic_atom": 0}, {"order": "spins opposed in all of the Fe1–Fe1 pairs at 3.17 Å, half of the Fe1–Fe2 pairs at 4.22 Å and half at 4.30 Å", "energy_meV_per_magnetic_atom": 36}]}, "ground_state": {"method": "r²SCAN", "program": "dft", "energy_above_hull_meV_per_atom": 51}, "notes_on_the_results": {"notes": ["By their coarse meshes of k-points, the list's energies can be several meV off.", "Its opposed Fe moments are equal, as in an antiferromagnet, and it counts as ferrimagnetic only because no symmetry relates their sites. Spins are parallel out to 3.20 Å, and opposed in all of the Fe1–Fe2 pairs at 4.22 Å and in all at 4.30 Å.", "This is the lowest state found from 18 collinear starts. The list's distances and energies, per Fe, are from rougher runs with fewer k-points, on the structure relaxed from parallel spins. With the two compared states relaxed and with the full k-points, this state lies 33 meV per Fe below parallel spins. The list leaves out further states, from −17.0 up."]}}